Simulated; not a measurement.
{"formula": "C17H16ClNO", "space_group": "P2_1", "property": "band gap", "method": {"name": "HSE06, without phonons or spin–orbit coupling, but for the values that name the coupling", "program": "dft", "known_error": ""}, "notes": ["Coordinates of k are in the reciprocal axes of the conventional cell."], "structure": {"cell": {"a": 5.086, "b": 8.849, "c": 15.415, "beta": 94.91}, "sites": [["C", "2a", 0.0295, 0, 0.4161], ["C", "2a", 0.04, 0.3808, 0.6397], ["C", "2a", 0.0777, 0.951, 0.8576], ["C", "2a", 0.0881, 0.5535, 0.1141], ["C", "2a", 0.0922, 0.8201, 0.7148], ["C", "2a", 0.1112, 0.4561, 0.9614], ["C", "2a", 0.1112, 0.5261, 0.5118], ["C", "2a", 0.1958, 0.9527, 0.772], ["C", "2a", 0.2039, 0.5499, 0.0308], ["C", "2a", 0.2318, 0.4544, 0.8841], ["C", "2a", 0.2558, 0.2896, 0.625], ["C", "2a", 0.3238, 0.434, 0.4961], ["C", "2a", 0.3404, 0.1603, 0.6827], ["C", "2a", 0.3979, 0.3175, 0.5532], ["C", "2a", 0.4182, 0.6448, 0.0186], ["C", "2a", 0.4467, 0.5487, 0.875], ["C", "2a", 0.4597, 0.1453, 0.0585], ["H", "2a", 0.0428, 0.6191, 0.294], ["H", "2a", 0.0585, 0.8839, 0.0326], ["H", "2a", 0.074, 0.8594, 0.3053], ["H", "2a", 0.0545, 0.6184, 0.468], ["H", "2a", 0.1179, 0.3361, 0.3042], ["H", "2a", 0.1345, 0.8528, 0.8974], ["H", "2a", 0.1174, 0.7133, 0.7497], ["H", "2a", 0.1508, 0.6476, 0.1563], ["H", "2a", 0.195, 0.072, 0.4041], ["H", "2a", 0.1607, 0.3807, 0.8312], ["H", "2a", 0.198, 0.8136, 0.6561], ["H", "2a", 0.294, 0.2191, 0.0669], ["H", "2a", 0.4104, 0.9418, 0.7843], ["H", "2a", 0.4312, 0.4546, 0.4395], ["H", "2a", 0.4353, 0.7461, 0.4574], ["H", "2a", 0.4928, 0.7188, 0.0712], ["O", "2a", 0.4273, 0.6165, 0.3101], ["N", "2a", 0.149, 0.0937, 0.7247], ["Cl", "2a", 0.3993, 0.0447, 0.2212]], "relaxed_in": "r²SCAN+rVV10", "starting_structure": "a measured one from the Crystallography Open Database"}, "values": {"band_gap_eV": 3.94, "gap_type": "indirect", "valence_top_at": "zone-boundary point k = (0.5, 0, 0)", "conduction_bottom_at": "Γ", "least_direct_gap_eV": 4.1, "least_direct_gap_at": "zone-boundary point k = (0.5, 0, 0)", "band_gap_with_spin_orbit_eV": 3.94}, "ground_state": {"method": "r²SCAN+rVV10", "program": "dft", "energy_above_hull_meV_per_atom": 199, "band_gap_eV": 3.22, "magnetic_order": "none"}, "notes_on_the_results": {"notes": ["Spin–orbit coupling doesn't change the gap in r²SCAN on this structure, and so is taken not to change HSE06's."]}, "run_times": {"this_property": ["HSE06 single point with band energies (72 atoms, 18 k-points, bands at 6 k-points): 48 s on 32 vCPUs (Intel Xeon).", "r²SCAN single point, 2 runs (72 atoms): 17 s (16 k-points) and 53 s (60 k-points) on 16 vCPUs.", "r²SCAN single point with band energies, 2 runs (72 atoms, 16 k-points): 22 s (bands at 10 k-points) and 26 s (bands at 45 k-points) on 16 vCPUs (AMD EPYC).", "r²SCAN+SOC single point with band energies (72 atoms, 16 k-points, with a search for the band edges over many further k-points): 2.6 min on 16 vCPUs (AMD EPYC).", "Together these used 99 vCPU-minutes.", "Of these, the runs added for a study of the band edges with spin–orbit coupling (methods run: r²SCAN, r²SCAN+SOC) used 73 vCPU-minutes.", "A calculation may also rest on runs that weren't added for it."]}}